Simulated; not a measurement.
{"formula": "TiTaNiAu", "space_group": "P4mm", "property": "Mössbauer parameters", "of": {"nucleus": "197Au"}, "method": {"name": "r²SCAN", "program": "dft", "known_error": "Those of linear gold(I) were 11 to 38% too small, and those of square-planar gold(III) up to 1.9 mm/s off, most of all where the measured one is near zero."}, "notes": ["Spin–orbit coupling is left out, which can move the gradients at and beside Ta and Au. In our tests it moved some heavy elements' by next to nothing, and Bi's in Bi₂Se₃ by over half.", "The line was fitted to shifts from −1.47 to +2.45 mm/s, so one outside that range may be further off."], "structure": {"cell": {"a": 3.193, "c": 6.052}, "sites": [["Ti", "1a", 0, 0, 0], ["Ta", "1b", 0.5, 0.5, 0.2871], ["Ni", "1a", 0, 0, 0.4949], ["Au", "1b", 0.5, 0.5, 0.7523]], "relaxed_in": "r²SCAN", "starting_structure": "a calculated one from the Alexandria database"}, "values": {"sites": {"Au": {"isomer_shift_mm_per_s": null, "quadrupole_splitting_mm_per_s": -1.79, "Vzz_1e21_V_per_m2": -16.9, "asymmetry": 0, "Vzz_axis": "along c (towards a neighbouring Ta)"}}}, "ground_state": {"method": "r²SCAN", "program": "dft", "energy_above_hull_meV_per_atom": 54, "magnetic_order": "none"}, "notes_on_the_results": {"notes": ["The parameters are for atoms at rest. Velocities are for the γ ray of 77.3 keV. The splitting has the sign of eQVzz, for the ground level's tabulated quadrupole moment Q of +547 mb (Stone, IAEA, INDC(NDS)-0833, 2021).", "At Au the isomer shift comes out as +4.84 mm/s.", "By Löwdin's projections in the DFT code, Au's d orbitals hold 9.55 electrons, and dxy + dx²−y² − (dxz + dyz)/2 − dz² is +0.06, with z along the axis of Vzz. These counts move charge from anions to cations, so they compare only between sites with like neighbours, and to about 0.03 electron. A positive imbalance makes Vzz more positive, but uneven p orbitals, which aren't counted, often outweigh it.", "The isomer shift is against a source in Pt, from the density at the nucleus by a straight line that is fitted to the measured shifts of 12 sites. It misses those by nearly a fifth of their range, so the shift isn't given as a value."]}, "run_times": {"this_property": ["r²SCAN single point with electric field gradients (4 atoms, 16,250 k-points): 4.3 min on 4 vCPUs (Intel Xeon).", "r²SCAN single point with electric field gradients on a coarser k-mesh as a check (4 atoms, 6,084 k-points): 52 s on 4 vCPUs (Intel Xeon).", "r²SCAN single point (4 atoms, 3,388 k-points): 36 s on 4 vCPUs (AMD EPYC).", "Together these used 23 vCPU-minutes."]}}